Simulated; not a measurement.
{"formula": "CuAsOSe", "space_group": "P2_1", "property": "lattice thermal conductivity", "of": {"temperature_K": 300}, "method": {"name": "the phonons' Boltzmann equation with three-phonon, four-phonon and isotope scattering, and wave-like tunnelling between branches, on forces from r²SCAN", "program": "The DFT code, phono3py 4.13 and FourPhonon 1.3, with our own scripts for the force constants", "known_error": "In our tests near 300 K, some in PBEsol, crystals that were too anharmonic for this method or had imaginary modes came out at 0.3 to 4 times the measured value."}, "notes": ["The crystal is taken as perfectly ordered, and any mixing of its elements on one kind of site, as in a solid solution, would usually lower the conductivity, and greatly if their masses differ widely.", "An element's sites are numbered in the order in which the structure lists them.", "Wavevectors q are in the reciprocal axes of the conventional cell.", "The remaining notes are on the crystal's structure and ground state.", "r²SCAN puts Cu's and Ag's filled d levels too high, so such a compound's gap is typically 0.6 to 1.1 eV too narrow, and can close."], "caution": "Some of these results are doubtful; see the notes after them.", "structure": {"cell": {"a": 6.428, "b": 4.37, "c": 10.616, "beta": 89.7}, "sites": [["Cu", "2a", 0.028, 0, 0.0753], ["Cu", "2a", 0.3506, 0.764, 0.9642], ["As", "2a", 0.1614, 0.368, 0.4606], ["As", "2a", 0.3985, 0.1249, 0.707], ["O", "2a", 0.0958, 0.973, 0.4816], ["O", "2a", 0.3003, 0.4248, 0.6058], ["Se", "2a", 0.0804, 1.0129, 0.8377], ["Se", "2a", 0.4117, 0.9856, 0.1618]], "relaxed_in": "r²SCAN", "starting_structure": "a calculated one from the Open Quantum Materials Database"}, "values": {"conductivity_W_per_m_K": null}, "ground_state": {"method": "r²SCAN", "program": "dft", "energy_above_hull_meV_per_atom": 83, "magnetic_order": "none"}, "notes_on_the_results": {"notes": ["The conductivity isn't settled, since at 300 K the calculated widths of its phonons are on average 10.5% of their frequencies, and we trust this perturbation theory only up to 8%. The fitted force constants give no imaginary phonon.", "The solution itself came to 0.55 W/(m K), as a mean over directions. That and the figures below may be far off, and count as no values. In our tests, crystals that were too anharmonic mostly came out at 0.4 to 0.9 times their measured conductivities, but CuI at 4 times. The force constants were fitted to the forces in 142 randomly displaced supercells, with Born charges found by perturbation theory with r²SCAN.", "By direction, the solution came to 0.48 W/(m K) along a, 0.73 along b and 0.43 along c, and its principal values are 0.34, 0.58 and 0.73. The lowest lies 39° from c.", "The heat capacity is 1.97 MJ/(m³ K). In displacements as large as classical thermal motion's, the cubic forces are 20% of the harmonic ones. The strongest bonds set that figure, which says little of a loosely held atom. Over all the modes, most of which carry little heat, the phonons' widths are on average 10.5% of their frequencies. Four-phonon collisions make 23% of the scattering of those that carry the heat.", "Half of the heat is carried by phonons below 30 cm⁻¹, and nine tenths below 350, in a spectrum that reaches 787 and whose widest gap runs from 367 to 469. Half is carried by free paths of over 2.9 nm, in modes that hold 1.2% of the heat capacity. Half is carried by phonons that are faster than 1.5 km/s, and half by those that live longer than 2.1 ps. These medians follow whichever modes still carry the heat, so more scattering can raise them. Those figures are of the mean over directions. In the worst one, half of the heat is carried by modes that hold 0.13% of the heat capacity, and the carriers' velocities have a median component that way of 1.2 km/s, and their lifetimes a median of 5.8 ps. In the best, those are 3.0%, 1.2 km/s and 1.2 ps.", "By frequency, in steps of 100 cm⁻¹ from zero, the shares of the heat are 74, 4, 5, 7, 1, 3 and 3%, with 3% above 700. By branch, counted from the lowest at each wavevector, the first 6 carry 23, 22, 14, 3, 2 and 2%, and the other 42 together 33%.", "These are the 8 modes with the largest shares of the heat on this mesh of 495 wavevectors, each with its number of equivalent wavevectors, its frequency, speed and lifetime, and their joint share: branch 2 at q = (0, 0, 1/5), ×2, 10 cm⁻¹, 2.2 km/s, 21 ps, 3.5%; branch 3 at q = (0, 0, 1/5), ×2, 18 cm⁻¹, 3.2 km/s, 10 ps, 3.4%; branch 2 at q = (1/9, 0, 0), ×2, 13 cm⁻¹, 2.3 km/s, 21 ps, 3.3%; branch 1 at q = (1/9, 0, 0), ×2, 9 cm⁻¹, 1.7 km/s, 34 ps, 2.8%; branch 1 at q = (0, 1/11, 1/5), ×4, 13 cm⁻¹, 1.7 km/s, 12 ps, 2.1%; branch 3 at q = (0, 1/11, 0), ×2, 23 cm⁻¹, 2.9 km/s, 5.7 ps, 1.8%; branch 1 at q = (1/9, 1/11, 0), ×4, 15 cm⁻¹, 1.8 km/s, 8.9 ps, 1.7%; branch 3 at q = (1/9, 1/11, 0), ×4, 27 cm⁻¹, 2.6 km/s, 3.7 ps, 1.5%. The modes nearest Γ also stand for the longer waves that the mesh misses, so their shares, and those of the lowest frequencies, depend on the mesh. The four-phonon rates are sampled at random, so the lifetime and share of a mode that is scattered mostly that way can be far off.", "It would be 21% higher without four-phonon scattering, the same with one isotope of each element, and 1% lower by relaxation times, which treat every collision as resisting the flow. Tunnelling between modes gives 42% of it, or 0.23 W/(m K), which is left out of the shares of the heat above. Our own correction for the longest sound waves, which phono3py's mesh samples poorly, gives 8% of the conductivity. In grains of 100 nm, whose walls scatter every phonon, it is 0.51 W/(m K), or 93% as much. That includes 0.23 W/(m K) of tunnelling, which was calculated again with the walls' scattering added to the modes' widths. Of the heat in those grains, tunnelling aside, half is carried below 35 cm⁻¹ and nine tenths below 481, and the lowest three branches carry 55%. With tunnelling, the conductivity within such a grain is 0.44 W/(m K) along a, 0.70 along b and 0.40 along c. Tunnelling isn't calculated again for the mean values without four-phonon scattering and with one isotope of each element, but is held at 0.23 W/(m K).", "By the fitted force constants, the lowest optical mode at Γ is 31 cm⁻¹, with 41% of its kinetic energy on Se (26% on Se1 and 15% on Se2), 40% on Cu (20% on Cu2 and 20% on Cu1) and 13% on As; and the lowest mode of the waves that double the cell, at q = (0, 0, 1/2), is 19 cm⁻¹, moving the atoms mostly along b, with 46% of its kinetic energy on Se (28% on Se1 and 18% on Se2), 42% on Cu (25% on Cu1 and 17% on Cu2) and 11% on As. Under 40 cm⁻¹ the fit can be off by tens of cm⁻¹, and can hide a weak instability. A mode can be low because its atoms are heavy, so these shares needn't show which atom is held most loosely.", "At 300 K its phonons are strongly damped. Heat then also shifts their frequencies, which is left out, and can change the value by a third or more.", "A separate calculation of its harmonic spectrum, by frozen waves, found no imaginary mode at its own wavevectors.", "The remaining notes are on the crystal's structure and ground state.", "The crystal's relaxation moved far from the starting structure."]}, "run_times": {"this_property": ["Drawing of randomly displaced supercells: 2 s on 4 vCPUs (AMD EPYC).", "r²SCAN single point, 146 runs: from 6 s (48 atoms, 8 k-points) to 75 s (80 atoms, 12 k-points) on 16 vCPUs, summing to 66 min.", "r²SCAN DFPT permittivity and Born charges with their ground state (16 atoms, 80 k-points, further k-points of its own for the field's response): 69 s on 16 vCPUs (AMD EPYC).", "phono3py and FourPhonon, phonon Boltzmann transport with three-phonon scattering and randomly sampled four-phonon processes, after a fit of force constants to given forces (16 atoms, 495 three-phonon q-points): 9.4 min on 16 vCPUs (AMD EPYC).", "Together these used 20 vCPU-hours."]}}